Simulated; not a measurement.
{"formula": "Zr5Pb3", "space_group": "P6_3/mcm", "property": "a calculation that gave no result", "of": "the formation energy and the cohesive energy", "method": {"name": "the RPA on formation and cohesion, starting from the crystal as relaxed in r²SCAN", "program": "VASP 6.6.1", "in_general": "Exact exchange plus correlation in the random-phase approximation (RPA), on r²SCAN's orbitals, for the relaxed crystal, its elements and most free atoms, without vibrations. It takes metals and magnets. In our tests it missed 41 measured formation enthalpies by 0.05 eV per atom on average, and r²SCAN by 0.07. Twelve light insulators' cohesive energies were 0.1 to 0.4 eV per atom below the measurements in Goldzak et al. (2022). VASP gives the exchange and correlation energies. In a second check, our DFT code repeats them for the crystal and most elements, but no free atom. Our own scripts combine and extrapolate runs with several cutoffs, k-meshes, boxes and frozen cores."}, "notes": ["Its times may leave out other runs that it had begun."], "structure": {"cell": {"a": 8.626, "c": 5.863}, "sites": [["Zr", "4d", "1/3", "2/3", 0], ["Zr", "6g", 0.2478, 0, 0.25], ["Pb", "6g", 0.6099, 0, 0.25]], "relaxed_in": "r²SCAN", "starting_structure": "a measured one from the Crystallography Open Database"}, "notes_on_the_results": {"notes": ["It was stopped before it finished."]}, "run_times": {"this_calculation": ["Choice of k-meshes, 2 runs: 1 s each on 4 vCPUs (AMD EPYC).", "VASP, r²SCAN ground state (16 atoms, 12×12×12 k-mesh): 26 min on 16 vCPUs (AMD EPYC).", "VASP, RPA@r²SCAN total energy with its ground state, unfinished (16 atoms, 6 k-points, 460 eV cutoff, all bands, 307 eV response cutoff): 20 h on 32 vCPUs (AMD EPYC).", "Together these used 647 vCPU-hours."]}}